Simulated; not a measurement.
{"formula": "Y2CrC2", "space_group": "C2/m", "property": "Bader charges", "method": {"name": "r²SCAN, with Bader's analysis of the density", "program": "our DFT code", "known_error": "In our tests on over 100 crystals, our DFT code's and VASP's mean charges of an element differed by 0.01 e in the median, and by about 0.3 e at most, in perchlorates, where our DFT code's match a calculation with all the electrons."}, "notes": ["Sites are numbered by element in the order of the structure's list, and are given only where an element's atoms differ by 0.05 e or more.", "A Bader charge is not an oxidation state: in a salt it's usually smaller, and in an alloy it also counts how the atoms share the space.", "Our own script averages the atoms' charges, and gives any maximum of the density on a bond between two like atoms of a non-metal or metalloid to those atoms.", "Electrons between the atoms, as in an electride, count as an atom's unless the density has a maximum there.", "The remaining notes are on the crystal's structure and ground state.", "r²SCAN puts the magnetic metals Cr, Fe and Co too low in energy beside many of their compounds, so one that has been made can seem unstable, most of all where that element is among its competing phases.", "r²SCAN can give a metal moments that are too large, or that the real one lacks, and can choose the wrong order."], "structure": {"cell": {"a": 11.028, "b": 5.095, "c": 6.655, "beta": 119.13}, "sites": [["Y", "4i", 0.0323, 0, 0.2749], ["Y", "4i", 0.3201, 0, 0.8804], ["Cr", "4i", 0.3682, 0, 0.3715], ["C", "4i", 0.1916, 0, 0.1238], ["C", "4i", 0.4903, 0, 0.7117]], "relaxed_in": "r²SCAN", "starting_structure": "a calculated one from the Alexandria database"}, "values": {"mean_charges_e": {"Y": 1.68, "Cr": 0.53, "C": -1.95}, "charges_of_unlike_sites_e": {"Y1": 1.63, "Y2": 1.74, "C1": -2.0, "C2": -1.9}, "mean_basin_volumes_Å3": {"Y": 15.6, "Cr": 16.2, "C": 17.1}}, "ground_state": {"method": "r²SCAN", "program": "our DFT code", "energy_above_hull_meV_per_atom": 49, "magnetic_order": "antiferromagnetic"}, "run_times": {"this_property": ["Our DFT code, r²SCAN single point with Bader charges (20 atoms, 280 k-points, spin-polarised): 63 s on 16 vCPUs (AMD EPYC)."]}}